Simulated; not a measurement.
{"material": "amorphous Sc₀.₈La₀.₂O₁.₅ on GaN", "family": "amorphous insulators on GaN and silicon carbide", "design": {"channel": "GaN", "host": "Sc", "guest": "La", "share": 0.2, "nitrogen": 0}, "what": "one cell of amorphous Sc₀.₈La₀.₂O₁.₅", "formula": "La8Sc32O60", "method": "Quenched from the melt with the learned potential PET-MAD, which also gave the vibrations, and relaxed with its cell in r²SCAN (our DFT code). The gap with vibrations is from one snapshot, so its difference from the gap at rest is noisy. A gap is at Γ. It passes over one filled level for every 20 anions, and up to as many empty ones that are spread over fewer than ten atoms. Our DFT code is version 0.2.0, and VASP is version 6.6.1, in our patched build r10. PET-MAD gives forces in two ways, as the gradient of its energy and by a quicker direct prediction, which needn't agree with it. This cell was quenched with the gradient, and the glasses in the method's own check against measurements with the direct forces. The optical permittivity is from r²SCAN in VASP.", "check_against_measurements": {"summary": "Barriers for holes were compared with 18 photoemission values from three groups, mostly of simple oxides on GaN. A change of insulator within one group's values was 0.63 eV off, against 1.03 eV for predicting no change, but among the metal oxides alone it was hardly better than predicting no change. Barriers for electrons failed the same check (1.6 eV off, no better than no change), and oxynitrides, the interface's own dipole and the other properties are unchecked.", "properties": {"barrier for holes": {"bar": "missed, with an error in a change of 0.63 eV, where 0.5 was allowed and predicting no change gives 1.03", "least_change_taken_as_resolved": "0.65 eV"}}, "failed": {"barrier for electrons": "an error in a change of 1.63 eV, against a bar of 0.50 and 1.60 for predicting no change"}}, "known_limit": "Against 12 measured cases on GaN and SiC, ten of this method's conduction edges were within about 0.8 eV, as often high as low. MgO's was about 3 eV too low, and that of an oxide of Al and Ti 1.5 eV too high. So a change in the barrier for electrons between insulators was no better than predicting none.", "caveats": ["By our own rule, a cell is partly crystallised if its cations' strongest Bragg peak is over half a perfect crystal's. Glassy ones have 0.15 to 0.4 of it, and some lie between.", "The hybrid's gaps of these glasses can miss those of real films by about 2 eV either way. Silica's is 9.9 eV against a measured 8.9 (Afanas'ev and Stesmans, 2000), and MgO's barriers on GaN are 2.3 eV for holes and 0.1 for electrons, against a measured 1.2 and 2.8 (Supardan and colleagues, 2019)."], "quench_ps": 14.4, "partly_crystallised": false, "density_g_cm3": 4.218, "optical_permittivity_zz": 4.042, "gap_ev": {"r2scan": 4.281, "hse06": 5.356, "dielectric_dependent_pbe0": 6.08, "dielectric_dependent_pbe0_with_vibrations": 5.692}, "cations": {"La": {"anions_around": 6.875, "median_bond_angstrom": 2.503}, "Sc": {"anions_around": 5.625, "median_bond_angstrom": 2.099}}, "largest_force_left_ev_angstrom": 0.024, "structure_from_learned_potential": {"lattice_angstrom": [[11.125, 0.0, 0.0], [0.0, 11.125, 0.0], [0.0, 0.0, 11.125]], "sites_fractional": [["O", 0.7052, 0.0972, 0.1288], ["Sc", 0.1699, 0.0752, 0.5947], ["Sc", 0.1578, 0.9458, 0.888], ["O", 0.8094, 0.2955, 0.065], ["La", 0.1758, 0.7491, 0.5832], ["O", 0.8533, 0.7616, 0.8129], ["Sc", 0.6187, 0.7825, 0.1695], ["La", 0.3891, 0.417, 0.943], ["O", 0.3422, 0.0214, 0.592], ["Sc", 0.3555, 0.749, 0.8466], ["Sc", 0.4101, 0.1517, 0.4606], ["O", 0.8514, 0.0851, 0.6271], ["O", 0.5542, 0.3417, 0.0646], ["O", 0.7662, 0.113, 0.3711], ["O", 0.6936, 0.2725, 0.8192], ["Sc", 0.0982, 0.4639, 0.664], ["O", 0.9653, 0.0767, 0.195], ["O", 0.7107, 0.5748, 0.7262], ["Sc", 0.4351, 0.3198, 0.222], ["O", 0.9264, 0.5789, 0.2287], ["O", 0.5545, 0.9998, 0.6945], ["Sc", 0.17, 0.3324, 0.4391], ["O", 0.1081, 0.2837, 0.9875], ["O", 0.8466, 0.8345, 0.5684], ["O", 0.3672, 0.2498, 0.8077], ["O", 0.0504, 0.1621, 0.477], ["O", 0.0178, 0.3018, 0.735], ["O", 0.9874, 0.9782, 0.8682], ["O", 0.7503, 0.0142, 0.8332], ["Sc", 0.9276, 0.4589, 0.3662], ["Sc", 0.857, 0.7187, 0.3254], ["Sc", 0.3948, 0.6339, 0.1361], ["O", 0.3302, 0.4669, 0.1546], ["O", 0.5771, 0.7365, 0.5299], ["O", 0.3702, 0.9286, 0.8824], ["O", 0.5126, 0.2515, 0.5789], ["Sc", 0.6265, 0.0327, 0.2886], ["O", 0.321, 0.8116, 0.4622], ["Sc", 0.5953, 0.9271, 0.8654], ["Sc", 0.5675, 0.6101, 0.3944], ["O", 0.2012, 0.0825, 0.7759], ["O", 0.2498, 0.7445, 0.1909], ["O", 0.4843, 0.4707, 0.7578], ["Sc", 0.6911, 0.1313, 0.6967], ["La", 0.1594, 0.1828, 0.1762], ["O", 0.2307, 0.9898, 0.2832], ["Sc", 0.3965, 0.0805, 0.7629], ["Sc", 0.4621, 0.8774, 0.5578], ["La", 0.9168, 0.3819, 0.9159], ["O", 0.0075, 0.3976, 0.5181], ["Sc", 0.844, 0.6698, 0.6321], ["Sc", 0.6329, 0.3279, 0.432], ["O", 0.7511, 0.3022, 0.5834], ["Sc", 0.5349, 0.6339, 0.669], ["O", 0.3303, 0.6237, 0.9667], ["O", 0.5254, 0.0861, 0.9302], ["Sc", 0.1253, 0.8754, 0.1839], ["Sc", 0.3658, 0.8717, 0.3031], ["O", 0.5386, 0.2032, 0.3303], ["O", 0.5515, 0.7499, 0.8171], ["O", 0.5764, 0.4877, 0.5379], ["O", 0.0091, 0.8212, 0.3162], ["Sc", 0.6497, 0.2101, 0.9919], ["Sc", 0.8917, 0.9329, 0.7231], ["O", 0.4752, 0.7178, 0.2783], ["O", 0.0472, 0.5428, 0.9529], ["La", 0.8626, 0.9518, 0.0345], ["O", 0.3694, 0.7204, 0.6715], ["Sc", 0.3633, 0.3716, 0.6491], ["La", 0.9233, 0.9837, 0.4246], ["Sc", 0.7015, 0.6733, 0.9014], ["La", 0.7041, 0.4791, 0.1472], ["Sc", 0.1749, 0.2547, 0.8291], ["Sc", 0.9252, 0.2483, 0.585], ["O", 0.7894, 0.3553, 0.3205], ["O", 0.0152, 0.6194, 0.6917], ["O", 0.2297, 0.4232, 0.7782], ["O", 0.4925, 0.9802, 0.4096], ["Sc", 0.0179, 0.7001, 0.8785], ["O", 0.0691, 0.9283, 0.6041], ["O", 0.8674, 0.6032, 0.4646], ["Sc", 0.83, 0.1959, 0.2211], ["O", 0.1717, 0.7796, 0.8117], ["O", 0.7477, 0.8783, 0.2637], ["O", 0.6967, 0.6473, 0.2778], ["O", 0.4929, 0.9334, 0.1653], ["La", 0.1152, 0.5627, 0.1417], ["O", 0.2033, 0.9998, 0.0507], ["O", 0.548, 0.4443, 0.3065], ["O", 0.5679, 0.6333, 0.0618], ["O", 0.2371, 0.4747, 0.5433], ["Sc", 0.6465, 0.4045, 0.6944], ["O", 0.3036, 0.2567, 0.3396], ["O", 0.0788, 0.3839, 0.2817], ["Sc", 0.3918, 0.0322, 0.0497], ["O", 0.7925, 0.5398, 0.9684], ["O", 0.3572, 0.199, 0.1], ["O", 0.6915, 0.8337, 0.0028], ["O", 0.2619, 0.2385, 0.5732], ["O", 0.0293, 0.7971, 0.0388]]}, "structure_after_r2scan": {"lattice_angstrom": [[11.149, 0.103, 0.112], [0.103, 11.146, -0.004], [0.112, -0.004, 11.12]], "sites_fractional": [["O", 0.7048, 0.0971, 0.1268], ["Sc", 0.17, 0.072, 0.5966], ["Sc", 0.1508, 0.9433, 0.8961], ["O", 0.8072, 0.2937, 0.0628], ["La", 0.1822, 0.7462, 0.5886], ["O", 0.8573, 0.7645, 0.8152], ["Sc", 0.6171, 0.7824, 0.1684], ["La", 0.3818, 0.4129, 0.9428], ["O", 0.3432, 0.0223, 0.5911], ["Sc", 0.3585, 0.7494, 0.8478], ["Sc", 0.4097, 0.1506, 0.4588], ["O", 0.8525, 0.085, 0.6261], ["O", 0.5513, 0.3424, 0.0633], ["O", 0.7644, 0.1099, 0.3694], ["O", 0.6892, 0.2701, 0.8169], ["Sc", 0.0967, 0.4624, 0.6624], ["O", 0.9651, 0.0781, 0.1934], ["O", 0.7142, 0.5747, 0.7275], ["Sc", 0.4342, 0.3195, 0.2227], ["O", 0.926, 0.5781, 0.2292], ["O", 0.5542, 0.9981, 0.6918], ["Sc", 0.1677, 0.3303, 0.4415], ["O", 0.1153, 0.2852, 0.9875], ["O", 0.8491, 0.8361, 0.5684], ["O", 0.3651, 0.247, 0.8055], ["O", 0.0512, 0.1618, 0.4785], ["O", 0.0144, 0.3024, 0.7372], ["O", 0.9852, 0.9918, 0.8665], ["O", 0.7475, 0.0129, 0.83], ["Sc", 0.9243, 0.4579, 0.3665], ["Sc", 0.8542, 0.7187, 0.3254], ["Sc", 0.3968, 0.6322, 0.1361], ["O", 0.329, 0.4674, 0.1576], ["O", 0.5805, 0.7352, 0.5288], ["O", 0.3748, 0.9271, 0.8843], ["O", 0.5053, 0.2539, 0.5725], ["Sc", 0.6275, 0.031, 0.2863], ["O", 0.3242, 0.8114, 0.464], ["Sc", 0.5945, 0.9256, 0.8643], ["Sc", 0.5648, 0.61, 0.3941], ["O", 0.2018, 0.0774, 0.778], ["O", 0.2507, 0.7455, 0.191], ["O", 0.4831, 0.469, 0.756], ["Sc", 0.69, 0.1292, 0.6955], ["La", 0.1594, 0.1833, 0.1787], ["O", 0.2252, 0.9887, 0.2864], ["Sc", 0.3941, 0.0762, 0.7639], ["Sc", 0.4659, 0.878, 0.5563], ["La", 0.9262, 0.3836, 0.9245], ["O", 0.0039, 0.3976, 0.5195], ["Sc", 0.8467, 0.6727, 0.6326], ["Sc", 0.6296, 0.3279, 0.4326], ["O", 0.7475, 0.2985, 0.5816], ["Sc", 0.5382, 0.6334, 0.6691], ["O", 0.3337, 0.6227, 0.9675], ["O", 0.5251, 0.0867, 0.9298], ["Sc", 0.1261, 0.8784, 0.1828], ["Sc", 0.3641, 0.8717, 0.3034], ["O", 0.5391, 0.2032, 0.3286], ["O", 0.5533, 0.7487, 0.8168], ["O", 0.5811, 0.4879, 0.5382], ["O", 0.0035, 0.8209, 0.3071], ["Sc", 0.6489, 0.2102, 0.9893], ["Sc", 0.8951, 0.935, 0.7225], ["O", 0.4738, 0.7176, 0.2769], ["O", 0.0513, 0.5474, 0.9611], ["La", 0.8595, 0.9511, 0.0326], ["O", 0.3746, 0.7213, 0.6721], ["Sc", 0.3624, 0.3707, 0.6487], ["La", 0.9268, 0.9852, 0.424], ["Sc", 0.7036, 0.6732, 0.9016], ["La", 0.7012, 0.478, 0.1465], ["Sc", 0.1746, 0.2517, 0.824], ["Sc", 0.924, 0.2485, 0.5877], ["O", 0.7879, 0.3548, 0.3201], ["O", 0.0174, 0.6202, 0.6936], ["O", 0.2264, 0.4222, 0.7773], ["O", 0.4917, 0.9797, 0.407], ["Sc", 0.0217, 0.6993, 0.8772], ["O", 0.0684, 0.9274, 0.6059], ["O", 0.8684, 0.605, 0.4655], ["Sc", 0.8272, 0.1949, 0.2197], ["O", 0.1747, 0.7805, 0.8112], ["O", 0.7452, 0.877, 0.2589], ["O", 0.6956, 0.6469, 0.2784], ["O", 0.4921, 0.9333, 0.1651], ["La", 0.1186, 0.5631, 0.1485], ["O", 0.2064, 0.0034, 0.0527], ["O", 0.5435, 0.4453, 0.3075], ["O", 0.5705, 0.6345, 0.0602], ["O", 0.2353, 0.4753, 0.5411], ["Sc", 0.6498, 0.406, 0.6966], ["O", 0.3033, 0.254, 0.3426], ["O", 0.0786, 0.3827, 0.2831], ["Sc", 0.3929, 0.0328, 0.0495], ["O", 0.7964, 0.541, 0.9693], ["O", 0.3579, 0.1998, 0.1024], ["O", 0.6903, 0.8339, 0.0014], ["O", 0.2529, 0.2402, 0.5807], ["O", 0.0391, 0.813, 0.0272]]}, "run_times": ["r²SCAN and HSE06 on the channel's crystal in our DFT code (4 atoms): 11 s on 16 vCPUs (Intel Xeon).", "melt and quench of the insulator on the channel with PET-MAD, 10 runs (287 atoms): 689 to 2,045 s each on 16 vCPUs (AMD EPYC, Intel Xeon).", "r²SCAN relaxation of the stack in our DFT code, 10 runs (377 atoms): 352 to 1,118 s each on 16 vCPUs (AMD EPYC, Intel Xeon).", "melt, quench and vibrations of the glass with PET-MAD, on its energy's gradient, 6 runs (100 atoms): 3,072 to 4,235 s each on 4 vCPUs (AMD EPYC).", "r²SCAN relaxation of the glass in our DFT code, 6 runs (100 atoms): 103 to 663 s each on 16 vCPUs (AMD EPYC, Intel Xeon).", "levels of the glass in our DFT code, once with HSE06 and twice with dielectric-dependent PBE0, 6 runs (100 atoms): 262 to 546 s each on 16 vCPUs (AMD EPYC, Intel Xeon)."]}